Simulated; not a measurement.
{"reaction": "[Mg(H₂O)₆]²⁺ + NO₃⁻ ⇌ [Mg(NO₃)(H₂O)₅]⁺ + H₂O", "what": "Binding of NO₃⁻, to give Mg(II) with 1 × nitrate, at a net charge of +1", "ligand": {"name": "nitrate", "as_a_neutral_molecule": "HNO₃", "SMILES_without_its_movable_protons,_and_with_its_donors_numbered": "[O-:1][N+]([O-:2])=[O:3]"}, "about": "An equilibrium in water at 25 °C and infinite dilution, of the sort that decides what wet etches, cleans and polishes dissolve and keep in solution. A complex here has one central atom, and is given in its lowest form found, with whatever number of bound waters that has. Ions and ligands are crossed to fill series, so many of these species would really precipitate, polymerise or react further, or form too slowly to be seen, and none of that is considered.", "series": ["Binding of NO₃⁻, to give M(II) with 1 × nitrate, at a net charge of +1", "Binding of L, with a charge of −1, to give Mg(II) with 1 × L, at a net charge of +1", "Binding of NO₃⁻, to give Mg(II) with n × nitrate, at a net charge of +2 − n"], "method": {"solvent": "There are two models of the water, both inside a continuum. The fuller one gives each solute 12 explicit outer waters, beyond any that are bound to its centre. The other has no outer waters. The continuum has no hydrogen bonds, and hydrates small or highly charged ions too weakly, so without outer waters a reaction that neutralises charge is often too favourable by many powers of ten.", "structures": "The learned potential OrbMol-v2, with a cheap continuum and corrections from DFT, searched the number of bound waters, the donors, the protons' places, the shape and the conformation. The lowest forms were then relaxed in B3LYP-D4 by PySCF, in C-PCM water with SMD's radii, with def2-SVP on H to F, def2-TZVP on heavier atoms (less the main groups' f functions), and diffuse functions on N, chalcogens and halogens. They were ranked by their free energy in ωB97M-V, the main method, less 8 kJ/mol for each bound water, which is our estimate of its gain from outer waters. The lowest was given outer waters, as were any close second and any likely form with one or two more bound waters, which may last only among outer ones. The lowest of those was then taken, by that method and the potential's vibrations, or by DFT's own where those were in doubt. It's used in every method. The model with no outer waters uses the form from which that cluster was begun, which needn't be its own lowest. Except under its clusters, a species is described below as it is with no outer waters.", "outer_waters": "The learned potential searched about 250 arrangements of the outer waters on that form, and B3LYP-D4 relaxed the whole of the likeliest cluster in which the solute keeps its protons and ligands. Its vibrations are from one-sided differences of DFT's forces, less the potential's estimate of their anharmonic error. A solute X has the chemical potential of X(H₂O)₁₂, less that of (H₂O)₁₂ at a twelfth of the liquid's concentration. One minimum so stands for the liquid's many arrangements. Bound waters may come off as it relaxes, which leaves more than 12 outer ones, and those further ones are subtracted at water's own chemical potential. The solute's conformation isn't searched again among the waters, so it may keep an inner hydrogen bond that they would really open. A free ligand, or an ion with only water's ligands, usually has the mean of two or three independent searches. Any CCSD(T) value with outer waters is ωB97M-V's, plus what CCSD(T) changes in the reaction without them, in which each proton is for this counted as H₃O⁺ less H₂O. There is none if a species has another form among the waters.", "free_energies": "All methods share the terms for nuclear motion: a rigid rotor with B3LYP-D4's unscaled harmonic vibrations, from differences of its forces, with Grimme's free-rotor entropy for modes under about 100 cm⁻¹. Small imaginary wavenumbers, which waters' nearly free turns often give, count as real. The terms include the spin's multiplicity and the symmetry number, which for a complex and its clusters is that of its donors on the nearest ideal polyhedron, halved if it's chiral and its ligand isn't. A linear complex has the whole molecule's, if that is larger. Other forms, conformers and orbital degeneracy aren't counted. Solutes are at 1 mol/L, and water is the pure liquid.", "energies": "Final energies are single points by PySCF, in the def2-TZVPD basis with density fitting, in SMD's continuum of water at 25 °C, with SMD18's radii for Br and I and at least 2 Å for each metal. Elements past Kr have def2's scalar-relativistic core potentials, and there is no other relativity, no spin–orbit coupling and no counterpoise correction. The second continuum is C-PCM, with 1.2 times the van der Waals radii (1.32 Å for H, and at least 2.4 Å for metals) and no surface tensions. The values in a vacuum are on the same structures. There most ions with two or more negative charges don't bind their last electrons, which only the basis holds in.", "water": "With outer waters, a water molecule's chemical potential is the step from (H₂O)₁₂ to (H₂O)₁₃, by the means of about 16 searches of each. Without them, it's that of one molecule in the continuum, at 55.34 mol/L.", "properties": "Charges, spins and Wiberg's bond orders are of ωB97M-V's orbitals in SMD, in intrinsic atomic orbitals that are built on the free atoms' Hartree–Fock orbitals. The frontier levels are that calculation's too, where the lowest empty one is often a diffuse state, and the dipole is about the centre of mass.", "tests": "Of 464 species that were searched again with twice the starts, 13 came out over 14 kJ/mol lower with outer waters, which is 2.5 powers of ten in a constant, and 13 as much higher. The largest fall was 25 kJ/mol. Of 925 searches of outer waters on ions that had several, 1 ended over 25 kJ/mol above their middle one, or the lower of two. Such a stray is left out, but wouldn't be noticed in a complex with a ligand, which nearly always has only one. In 189 reactions with no outer waters, ωB97M-V/def2-QZVPPD was 2.9 kJ/mol from the main method on average (4.2% of their free energies' mean size). In 189 reactions with no outer waters, ωB97M-V by Psi4 was 0.9 kJ/mol from the main method on average (1.3% of their free energies' mean size).", "runs": "The runs below include those on rival forms, whose warnings needn't apply to the forms that are used."}, "results": [{"model": "with 12 outer waters", "equation": "[Mg(H₂O)₆]²⁺ + NO₃⁻ ⇌ [Mg(NO₃)(H₂O)₅]⁺ + H₂O", "known_error": "Against 553 binding constants that were measured, or follow from measured constants, ωB97M-V's values with 12 outer waters were 2.5 powers of ten off on average (50% of their mean size), with a mean error of +1.8. The other methods' average misses were: PBE0-D3(BJ) 3.3, r²SCAN-D4 2.9, CCSD(T) 2.5 (on 131). Between like-charged cases that differ only in the ion or the ligand, the 2741 changes were off by 67% of their measured mean size, and 92% of the 1754 of a power of ten or more had the right sign. Within one oxidation state, the 2708 changes were off by 67% of their measured mean size, and 92% of the 1736 of a power of ten or more had the right sign. The check of ωB97M-V, whose marks were 2 powers of ten, 50% and 85%, was missed. For the 270 with a ligand that we class, like this one, as binding by one donor, the mean error was +0.3, with a standard deviation of 1.9. For the 137 with this case's charges, the mean error was +1.3, with a standard deviation of 2.0. For the 8 with this ion, the mean error was +4.2, with a standard deviation of 4.9. For the 27 with this ligand, the mean error was +0.6, with a standard deviation of 1.5.", "scatter": "Independent searches of one solute's outer waters scatter by about 6 kJ/mol, which here is a standard deviation of about 1.3 in the value.", "log₁₀ K of binding": {"ωB97M-V": 0.0, "PBE0-D3(BJ)": 0.3, "r²SCAN-D4": -0.1}, "agreement": "The 3 methods differ in sign, and span 0.4. They share the structures and the model of the water, whose errors aren't in that spread."}, {"model": "with no outer waters", "equation": "[Mg(H₂O)₆]²⁺ + NO₃⁻ ⇌ [Mg(NO₃)(H₂O)₅]⁺ + H₂O", "known_error": "Against 553 binding constants that were measured, or follow from measured constants, ωB97M-V's values with no outer waters were 9.3 powers of ten off on average (185% of their mean size), with a mean error of +9.3. The other methods' average misses were: PBE0-D3(BJ) 10.0, r²SCAN-D4 10.1, LC-ωPBE-D3(BJ) 10.4, CCSD(T) 9.1 (on 188). Between like-charged cases that differ only in the ion or the ligand, the 2741 changes were off by 121% of their measured mean size, and 93% of the 1754 of a power of ten or more had the right sign. Within one oxidation state, the 2708 changes were off by 120% of their measured mean size, and 93% of the 1736 of a power of ten or more had the right sign. The check of ωB97M-V, whose marks were 2 powers of ten, 50% and 85%, was missed. For the 270 with a ligand that we class, like this one, as binding by one donor, the mean error was +6.9, with a standard deviation of 5.1. For the 137 with this case's charges, the mean error was +7.7, with a standard deviation of 4.2. For the 8 with this ion, the mean error was +10.5, with a standard deviation of 6.7. For the 27 with this ligand, the mean error was +2.0, with a standard deviation of 1.7.", "log₁₀ K of binding": {"ωB97M-V": 0.5, "PBE0-D3(BJ)": 0.5, "r²SCAN-D4": 0.9, "LC-ωPBE-D3(BJ)": 0.1}, "agreement": "The 4 methods agree in sign, and span 0.8. They share the structures and the model of the water, whose errors aren't in that spread.", "in_another_continuum": {"ωB97M-V in C-PCM": 2.7}}], "free_energy's_parts_kJ_per_mol": {"ωB97M-V energy in a vacuum": -713.6, "ωB97M-V SMD solvation": 694.3, "B3LYP-D4 nuclear motion, with spin and symmetry": 16.4, "total with no outer waters": -2.8, "ωB97M-V change to the model with outer waters": 3.0, "total with 12 outer waters": 0.2}, "species": [{"species": "[Mg(H₂O)₆]²⁺", "spin": "singlet", "coordination_number": 6, "shape": "octahedral", "bonds_to_the_centre": [{"donor": "H₂O", "B3LYP-D4_lengths_Å": [2.085, 2.085, 2.086, 2.086, 2.086, 2.086], "ωB97M-V_bond_orders": [0.09, 0.09, 0.09, 0.09, 0.09, 0.09]}], "ωB97M-V_charges_e": {"Mg": 1.67, "H₂O, on average": 0.06}, "most_positive_proton": {"on": "O", "ωB97M-V_charge_e": 0.436, "B3LYP-D4_bond_length_Å": 0.97}, "ωB97M-V_levels_eV": {"highest filled": -12.231, "lowest empty": 0.372}, "ωB97M-V_dipole_D": 0.16, "ωB97M-V_SMD_solvation_energy_kJ_per_mol": -878.1, "B3LYP-D4_zero_point_energy_kJ_per_mol": 380.1, "B3LYP-D4_symmetric_stretch_of_the_bonds_to_the_centre_cm⁻¹": 332, "symmetry_number": 24, "searched": {"relaxations by the learned potential": 264, "constitutions ranked by DFT": 9, "forms that DFT began to relax": 6}, "other_forms": [{"form": "[Mg(H₂O)₅]²⁺", "spin": "singlet", "shape": "trigonal bipyramidal", "donors": {"H₂O": 5}, "free_energy_above_it_with_no_outer_waters_kJ_per_mol": {"ωB97M-V": 18.7, "PBE0-D3(BJ)": 16.6, "r²SCAN-D4": 20.1, "LC-ωPBE-D3(BJ)": 15.7}}], "its_clusters_with_outer_waters": [{"hydrogen_bonds_given_to_the_outer_waters": 10, "hydrogen_bonds_taken_from_them": 3, "ωB97M-V_charge_on_them_e": 0.54, "B3LYP-D4_bonds_to_the_centre_Å": {"H₂O": [2.044, 2.091, 2.097, 2.108, 2.116, 2.134]}, "ωB97M-V_chemical_potential_less_that_with_no_outer_waters_kJ_per_mol": -10.9}, {"hydrogen_bonds_given_to_the_outer_waters": 11, "hydrogen_bonds_taken_from_them": 4, "ωB97M-V_charge_on_them_e": 0.52, "B3LYP-D4_bonds_to_the_centre_Å": {"H₂O": [2.077, 2.101, 2.101, 2.102, 2.118, 2.119]}, "ωB97M-V_chemical_potential_less_that_with_no_outer_waters_kJ_per_mol": -5.4}, {"hydrogen_bonds_given_to_the_outer_waters": 11, "hydrogen_bonds_taken_from_them": 4, "ωB97M-V_charge_on_them_e": 0.55, "B3LYP-D4_bonds_to_the_centre_Å": {"H₂O": [2.08, 2.086, 2.103, 2.107, 2.119, 2.124]}, "ωB97M-V_chemical_potential_less_that_with_no_outer_waters_kJ_per_mol": -5.2}]}, {"species": "NO₃⁻", "spin": "singlet", "ωB97M-V_most_negative_donor's_charge_e": -0.6, "ωB97M-V_levels_eV": {"highest filled": -9.76, "lowest empty": 1.329}, "ωB97M-V_dipole_D": 0.0, "ωB97M-V_SMD_solvation_energy_kJ_per_mol": -255.6, "B3LYP-D4_zero_point_energy_kJ_per_mol": 36.6, "symmetry_number": 6, "searched": {"relaxations by the learned potential": 132, "constitutions ranked by DFT": 1, "forms that DFT began to relax": 1}, "its_clusters_with_outer_waters": [{"hydrogen_bonds_given_to_the_outer_waters": 0, "hydrogen_bonds_taken_from_them": 5, "ωB97M-V_charge_on_them_e": -0.22, "ωB97M-V_chemical_potential_less_that_with_no_outer_waters_kJ_per_mol": 8.0}, {"hydrogen_bonds_given_to_the_outer_waters": 0, "hydrogen_bonds_taken_from_them": 5, "ωB97M-V_charge_on_them_e": -0.22, "ωB97M-V_chemical_potential_less_that_with_no_outer_waters_kJ_per_mol": 6.3}, {"hydrogen_bonds_given_to_the_outer_waters": 0, "hydrogen_bonds_taken_from_them": 6, "ωB97M-V_charge_on_them_e": -0.24, "ωB97M-V_chemical_potential_less_that_with_no_outer_waters_kJ_per_mol": 8.5}]}, {"species": "[Mg(NO₃)(H₂O)₅]⁺", "spin": "singlet", "coordination_number": 6, "shape": "octahedral", "opposite_each_other": ["H₂O and H₂O", "H₂O and H₂O", "H₂O and O of NO₃"], "bonds_to_the_centre": [{"donor": "O of NO₃", "B3LYP-D4_lengths_Å": [2.116], "ωB97M-V_bond_orders": [0.1]}, {"donor": "H₂O", "B3LYP-D4_lengths_Å": [2.069, 2.076, 2.081, 2.081, 2.088], "ωB97M-V_bond_orders": [0.1, 0.09, 0.09, 0.09, 0.09]}], "ωB97M-V_charges_e": {"Mg": 1.66, "NO₃": -0.88, "H₂O, on average": 0.04}, "most_positive_proton": {"on": "O", "ωB97M-V_charge_e": 0.437, "B3LYP-D4_bond_length_Å": 0.97}, "ωB97M-V_levels_eV": {"highest filled": -10.523, "lowest empty": 0.439}, "ωB97M-V_dipole_D": 21.63, "ωB97M-V_SMD_solvation_energy_kJ_per_mol": -408.6, "B3LYP-D4_zero_point_energy_kJ_per_mol": 361.3, "symmetry_number": 4, "searched": {"relaxations by the learned potential": 352, "constitutions ranked by DFT": 15, "forms that DFT began to relax": 10}, "other_forms": [{"form": "[Mg(NO₃)(H₂O)₄]⁺", "spin": "singlet", "shape": "octahedral", "donors": {"O of NO₃": 2, "H₂O": 4}, "free_energy_above_it_with_no_outer_waters_kJ_per_mol": {"ωB97M-V": 2.6, "PBE0-D3(BJ)": 3.6, "r²SCAN-D4": 5.3, "LC-ωPBE-D3(BJ)": 0.2}}], "B3LYP-D4_harmonic_wavenumbers_cm⁻¹": "20 45 80 96 99 102 113 124 138 143 146 153 159 170 180 199 210 246 250 257 264 270 313 325 376 410 425 489 496 497 508 524 709 756 766 828 1119 1350 1446 1576 1577 1578 1580 1581 3473 3763 3764 3765 3768 3812 3837 3839 3839 3843", "B3LYP-D4_atoms_Å": "Mg 0.000 0.000 0.000; O -1.886 0.865 -0.412; N -2.738 1.470 0.305; O -2.630 1.449 1.551; O -3.669 2.070 -0.242; O -0.796 -1.881 -0.397; O -0.529 -0.222 1.988; O 0.346 0.249 -2.032; O 1.887 -0.848 0.226; O 0.794 1.890 0.395; H -0.556 -2.371 -1.199; H -0.872 -2.543 0.308; H -1.301 0.377 2.121; H 0.108 -0.011 2.688; H -0.148 0.912 -2.540; H 1.255 0.278 -2.370; H 2.595 -0.373 0.689; H 1.982 -1.780 0.479; H 1.094 2.123 1.287; H 1.435 2.291 -0.213", "its_clusters_with_outer_waters": [{"hydrogen_bonds_given_to_the_outer_waters": 9, "hydrogen_bonds_taken_from_them": 5, "ωB97M-V_charge_on_them_e": 0.39, "B3LYP-D4_bonds_to_the_centre_Å": {"O of NO₃": [2.171], "H₂O": [2.055, 2.089, 2.103, 2.104, 2.111]}, "ωB97M-V_chemical_potential_less_that_with_no_outer_waters_kJ_per_mol": -5.6}], "the_first_cluster's_B3LYP-D4_atoms_Å": "Mg 0.000 0.000 0.000; O -2.014 0.537 -0.606; N -2.959 1.111 0.010; O -2.932 1.176 1.262; O -3.893 1.598 -0.631; O -0.552 -2.004 -0.214; O -0.594 -0.076 2.016; O 0.516 0.112 -2.044; O 1.962 -0.574 0.498; O 0.398 2.010 0.157; H -0.555 -2.303 -1.154; H 0.074 -2.601 0.253; H -1.500 0.303 2.001; H -0.069 0.524 2.618; H -0.022 0.764 -2.561; H 1.465 0.343 -2.170; H 2.425 -0.025 1.184; H 1.990 -1.505 0.818; H 0.097 2.539 0.933; H 1.331 2.297 0.023; O -1.332 1.758 -3.132; H -1.753 1.419 -3.937; H -1.883 1.425 -2.398; O -0.097 -2.385 3.466; H -0.401 -1.585 2.975; H -0.893 -2.924 3.592; O 0.832 1.588 3.552; H 0.489 2.450 3.213; H 0.677 1.567 4.526; O 3.129 1.118 2.257; H 2.361 1.313 2.858; H 3.869 0.857 2.825; O 3.204 0.558 -1.710; H 3.006 -0.031 -0.947; H 3.933 0.140 -2.194; O -0.386 -2.347 -2.939; H 0.314 -2.946 -3.239; H 0.053 -1.474 -2.819; O 1.672 5.147 0.674; H 2.222 4.384 0.396; H 2.291 5.770 1.085; O 0.376 1.479 6.263; H -0.223 0.747 6.484; H 1.176 1.302 6.782; O 3.065 2.763 0.032; H 3.231 2.251 0.856; H 3.280 2.137 -0.692; O -0.128 3.734 2.230; H 0.411 4.408 1.755; H -1.082 3.976 2.167; O 1.429 -3.125 1.352; H 0.941 -3.009 2.207; H 1.872 -3.985 1.391; O -2.864 3.965 2.042; H -3.330 4.160 2.870; H -3.042 3.019 1.869"}], "run_times": ["a search by a learned potential (OrbMol-v2, with a cheap continuum), with single points by B3LYP-D4 in C-PCM water in PySCF, 4 runs (3 to 23 atoms): 18 to 309 s each on 8 vCPUs (AMD EPYC).", "relaxation of the likeliest forms by B3LYP-D4 in C-PCM water, in PySCF, 4 runs (16 to 20 atoms): 117 to 805 s each on 8 vCPUs (AMD EPYC, Intel Xeon).", "a search by a learned potential (OrbMol-v2, with a cheap continuum), with single points and forces by B3LYP-D4 in C-PCM water in PySCF, 2 runs (22 to 23 atoms): 144 to 395 s each on 8 vCPUs (AMD EPYC, Intel Xeon).", "relaxation of the likeliest forms by B3LYP-D4 in C-PCM water, in PySCF, 2 runs (3 to 4 atoms): 17 to 21 s each on 4 vCPUs (AMD EPYC).", "vibrations by B3LYP-D4 in C-PCM water, in PySCF, 2 runs (3 to 4 atoms): 5 to 14 s each on 4 vCPUs (AMD EPYC, Intel Xeon).", "def2-TZVPD single points in PySCF, in four functionals in SMD water, and in ωB97M-V also in C-PCM and a vacuum, 10 runs (3 to 20 atoms): 11 to 673 s each on 4 vCPUs (AMD EPYC).", "vibrations by B3LYP-D4 in C-PCM water, in PySCF, 4 runs (16 to 20 atoms): 158 to 367 s each on 16 vCPUs (AMD EPYC, Intel Xeon).", "a search of outer waters by a learned potential (OrbMol-v2, with a cheap continuum), 7 runs (40 to 56 atoms): 620 to 1,400 s each on 32 vCPUs (AMD EPYC).", "relaxation with outer waters by B3LYP-D4 in C-PCM water, in PySCF, 7 runs (40 to 56 atoms): 320 to 703 s each on 16 vCPUs (AMD EPYC, Intel Xeon).", "vibrations with outer waters by B3LYP-D4 in C-PCM water, in PySCF, 11 runs (40 to 56 atoms): 1,091 to 2,295 s each on 32 vCPUs (AMD EPYC, Intel Xeon).", "def2-TZVPD single points in PySCF, in three functionals in SMD water, 3 runs (55 atoms): 853 to 1,024 s each on 16 vCPUs (AMD EPYC, Intel Xeon).", "def2-TZVPD single points in PySCF, in three functionals in SMD water, 3 runs (40 atoms): 1,095 to 1,129 s each on 8 vCPUs (Intel Xeon).", "def2-TZVPD single points in PySCF, in three functionals in SMD water (56 atoms): 804 s on 32 vCPUs (AMD EPYC)."]}